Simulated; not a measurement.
{"formula": "Ti4Mo2Si5", "space_group": "Ibam", "property": "electric field gradients and quadrupole couplings", "method": {"name": "r²SCAN", "program": "dft", "known_error": "In our tests on 74 crystals, 83 quadrupole couplings of various elements lay typically 10% from the measured ones, and within 25% four times in five, though small ones can be far off."}, "notes": ["The gradients are for atoms at rest. Vzz is the tensor's principal value of largest size. A coupling is the size of eQVzz/h, for the isotope's tabulated quadrupole moment Q (Stone, IAEA, INDC(NDS)-0833, 2021). A site's number counts its element's sites in the structure's order."], "caution": "Some of these results are doubtful; see the notes after them.", "values": {"sites": {"Ti1": {"Vzz_1e21_V_per_m2": -2.58, "asymmetry": 0.89, "Vzz_axis": "towards a neighbouring Ti", "isotope": "49Ti", "quadrupole_coupling_size_MHz": 15.4, "highest_NQR_line_MHz": 3.02}, "Ti2": {"Vzz_1e21_V_per_m2": 1.87, "asymmetry": 0.5, "Vzz_axis": "at 76° to its shortest bond (to Si)", "isotope": "49Ti", "quadrupole_coupling_size_MHz": 11.2, "highest_NQR_line_MHz": 2.33}, "Mo": {"Vzz_1e21_V_per_m2": -7.36, "asymmetry": 0.91, "isotope": "95Mo", "quadrupole_coupling_size_MHz": 3.91, "highest_NQR_line_MHz": 1.05}, "Si1": {"Vzz_1e21_V_per_m2": -3.56, "asymmetry": 0.68}, "Si2": {"Vzz_1e21_V_per_m2": -4.82, "asymmetry": 0.67}, "Si3": {"Vzz_1e21_V_per_m2": -4.42, "asymmetry": 0.79}}}, "structure": {"cell": {"a": 7.726, "b": 16.459, "c": 5.018}, "sites": [["Ti", "8g", 0, 0.3105, 0.25], ["Ti", "8j", 0.1175, 0.1436, 0], ["Mo", "8j", 0.2468, 0.4354, 0], ["Si", "4a", 0, 0, 0.25], ["Si", "8j", 0.0876, 0.5628, 0], ["Si", "8j", 0.2026, 0.7864, 0]], "relaxed_in": "r²SCAN", "starting_structure": "a calculated one from the Open Quantum Materials Database"}, "ground_state": {"method": "r²SCAN", "program": "dft", "energy_above_hull_meV_per_atom": 2, "magnetic_order": "none"}, "notes_on_the_results": {"notes": ["At Mo, Si1, Si2 and Si3, a coarser mesh of k-points may change the gradient by up to a quarter, or by 0.04 × 10²¹ V/m² where it is small.", "Where the asymmetry is near 1, Vzz's sign and axis say little."]}, "run_times": {"this_property": ["r²SCAN single point with electric field gradients, 2 runs (22 atoms): 17 s (320 k-points) and 25 s (648 k-points) on 16 vCPUs (AMD EPYC)."]}}